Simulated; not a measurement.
{"formula": "Pd6Sn2Te", "space_group": "P-62m", "property": "electric field gradients and quadrupole couplings", "method": {"name": "r²SCAN", "program": "our DFT code", "known_error": "In our tests on 74 crystals, 83 quadrupole couplings of various elements lay typically 10% from the measured ones, and within 25% four times in five, though small ones can be far off."}, "notes": ["The gradients are for atoms at rest. Vzz is the tensor's principal value of largest size. A coupling is the size of eQVzz/h, for the isotope's tabulated quadrupole moment Q (Stone, IAEA, INDC(NDS)-0833, 2021). A site's number counts its element's sites in the structure's order.", "Spin–orbit coupling is left out, which can move the gradients at and beside Sn and Te. In our tests it moved some heavy elements' by next to nothing, and Bi's in Bi₂Se₃ by over half."], "caution": "Some of these results are doubtful; see the notes after them.", "structure": {"cell": {"a": 7.463, "c": 3.233}, "sites": [["Pd", "3f", 0.2953, 0, 0], ["Pd", "3g", 0.6244, 0, 0.5], ["Sn", "2c", "1/3", "2/3", 0], ["Te", "1b", 0, 0, 0.5]], "relaxed_in": "r²SCAN", "starting_structure": "a calculated one from the Alexandria database"}, "values": {"sites": {"Pd1": {"Vzz_1e21_V_per_m2": -1.66, "asymmetry": 0.88, "Vzz_axis": "along c", "isotope": "105Pd", "quadrupole_coupling_size_MHz": 26.5, "highest_NQR_line_MHz": 7.16}, "Pd2": {"Vzz_1e21_V_per_m2": 3.47, "asymmetry": 0.29, "Vzz_axis": "at right angles to c", "isotope": "105Pd", "quadrupole_coupling_size_MHz": 55.4, "highest_NQR_line_MHz": 16.3}, "Sn": {"Vzz_1e21_V_per_m2": 17.9, "asymmetry": 0.0}, "Te": {"Vzz_1e21_V_per_m2": 4.95, "asymmetry": 0.0}}}, "ground_state": {"method": "r²SCAN", "program": "our DFT code", "energy_above_hull_meV_per_atom": 66, "magnetic_order": "none"}, "notes_on_the_results": {"notes": ["At Pd1, a coarser mesh of k-points changes the gradient by 6%.", "By Löwdin's projections, Pd1's d orbitals hold 9.40 electrons, and dxy + dx²−y² − (dxz + dyz)/2 − dz² is −0.08, with z along the axis of Vzz; Pd2's d orbitals hold 9.41 electrons, and dxy + dx²−y² − (dxz + dyz)/2 − dz² is +0.04, with z along the axis of Vzz. These counts move charge from anions to cations, so they compare only between sites with like neighbours, and to about 0.03 electron. A positive imbalance makes Vzz more positive, but uneven p orbitals, which aren't counted, often outweigh it.", "The gradient at Pd1 and Pd2 is what is left of large parts that cancel. In our repeats of gradients over 0.3 × 10²¹ V/m² that passed our other checks, our DFT code's and VASP's sizes differed by over a quarter at 3 of 36 sites of Pd and 12 of 55 of Pt.", "At Sn and Te, a coarser mesh of k-points may change the gradient by up to a quarter, or by 0.04 × 10²¹ V/m² where it is small.", "Where the asymmetry is near 1, Vzz's sign and axis say little."]}, "run_times": {"this_property": ["Our DFT code, r²SCAN single point with electric field gradients (9 atoms, 3,025 k-points): 17 s on 16 vCPUs (AMD EPYC).", "Our DFT code, r²SCAN single point with electric field gradients (9 atoms, 1,620 k-points): 59 s on 4 vCPUs (AMD EPYC).", "Our DFT code, r²SCAN single point (9 atoms, 735 k-points): 44 s on 4 vCPUs (AMD EPYC).", "Together these used 11 vCPU-minutes."]}}